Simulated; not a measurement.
{"formula": "La2Pt4InGe3", "space_group": "P-4m2", "property": "relaxed structure and formation energy", "method": {"name": "r²SCAN", "program": "our DFT code", "known_error": "On alloys and other crystals with few anions or none in our tests, it missed measured formation enthalpies by 0.05 eV per atom and volumes by 1.5% on average. Its competing phases and elements may have used any of our builds. Put on one zero, their energies agreed within 0.13 meV per atom in nine of ten, but about one magnetic run in fifty ended in another state."}, "notes": ["A learned potential took the relaxation's first steps, and DFT finished it. No distortion of lower symmetry was looked for, except any that an order of spins or orbitals brings, so the crystal may be unstable against one.", "The values with spin–orbit coupling rest on a further run, with no atom moved. All the others leave it out. In our tests on six compounds, our DFT code and VASP differed by 0.01 eV per atom on average in the coupling's effect on the formation energy.", "The hull is built from a list of measured and predicted phases of these elements, in the same method. Most of those were relaxed by a learned potential and then loosely by DFT, which in a few left the potential's cell as it was.", "In our tests the cohesive energies of 22 transition metals missed by 0.4 eV per atom on average, and a compound carries its elements' errors in proportion.", "The states at the Fermi level are averaged over about 0.1 eV.", "A label such as Pt1 counts that element's sites, in the structure's order.", "The formation energy is relative to double hcp La, fcc Pt, tetragonal In and diamond Ge.", "Our list of phases has no other structure of this formula, so none was compared."], "structure": {"cell": {"a": 4.404, "c": 10.433}, "sites": [["La", "2g", 0, 0.5, 0.2435], ["Pt", "1a", 0, 0, 0], ["Pt", "1b", 0.5, 0.5, 0], ["Pt", "2g", 0, 0.5, 0.6417], ["In", "1c", 0.5, 0.5, 0.5], ["Ge", "1d", 0, 0, 0.5], ["Ge", "2g", 0, 0.5, 0.8771]], "relaxed_in": "r²SCAN", "before_relaxation": {"source": "a calculated one from the Alexandria database", "space_group": "P-4m2", "cell": {"a": 4.441, "c": 10.456}, "sites": [["La", "2g", 0, 0.5, 0.2433], ["Pt", "1a", 0, 0, 0], ["Pt", "1b", 0.5, 0.5, 0], ["Pt", "2g", 0, 0.5, 0.643], ["In", "1c", 0.5, 0.5, 0.5], ["Ge", "1d", 0, 0, 0.5], ["Ge", "2g", 0, 0.5, 0.8781]]}}, "values": {"formation_energy_eV_per_atom": -0.993, "energy_above_hull_meV_per_atom": 25, "cohesive_energy_eV_per_atom": 5.46, "band_gap_eV": 0.0, "states_at_fermi_level_per_eV_per_atom": 0.52, "unenhanced_sommerfeld_coefficient_mJ_per_K2_per_mol_of_atoms": 1.23, "density_g_per_cm3": 11.42, "volume_Å3_per_atom": 20.23, "magnetic_order": "none", "formation_energy_with_spin_orbit_eV_per_atom": -0.975, "band_gap_with_spin_orbit_eV": 0.0, "states_at_fermi_level_with_spin_orbit_per_eV_per_atom": 0.53, "dimensions_of_bonding": 3, "is_polar": false, "nearest_neighbours_Å": {"Pt–Ge": 2.46, "Pt–In": 2.65, "La–Pt": 3.34}, "neighbours": {"La": "8 Pt (4 at 3.34 and 4 at 3.36 Å), 6 Ge (4 at 3.36 and 2 at 3.47 Å) and 2 In at 3.47 Å [1 more Ge at 3.82 Å]", "Pt1 and Pt2": "4 Ge at 2.55 Å, 4 Pt at 3.11 Å and 4 La at 3.36 Å", "Pt3": "3 Ge (1 at 2.46 and 2 at 2.65 Å), 2 In at 2.65 Å and 4 La at 3.34 Å", "In": "4 Pt at 2.65 Å, 4 Ge at 3.11 Å and 4 La at 3.47 Å [distorted cuboctahedron]", "Ge1": "4 Pt at 2.65 Å, 4 In at 3.11 Å and 4 La at 3.47 Å [distorted cuboctahedron]", "Ge2": "5 Pt (1 at 2.46 and 4 at 2.55 Å) and 4 La at 3.36 Å [1 more La at 3.82 Å]"}, "lowest_mixture_of_other_formulas": [{"formula": "LaPt2Ge2", "space_group": "P2_1/c", "share_of_atoms": 0.75, "formation_energy_eV_per_atom": -1.045, "structure_is_from": "the Materials Project"}, {"formula": "LaPt2In2", "space_group": "P2_1/m", "share_of_atoms": 0.25, "formation_energy_eV_per_atom": -0.937, "structure_is_by_analogy": true}], "energy_above_that_mixture_meV_per_atom": 25}, "notes_on_the_results": {"notes": ["No lower state came from starting with parallel or opposed spins."]}, "run_times": {"relaxation_and_ground_state": ["The learned potential PET-MAD, first guess at the structure, which DFT may not use (10 atoms): 9 s on 4 vCPUs (AMD EPYC).", "Our DFT code, r²SCAN single point, 9 runs (10 atoms): from 13 s (196 k-points, light settings) to 30 s (432 k-points) on 4 vCPUs (AMD EPYC), summing to 3.2 min.", "Our DFT code, r²SCAN single point, 3 runs (20 atoms, spin-polarised, light settings): from 20 s (98 k-points) to 36 s (128 k-points) on 16 vCPUs (AMD EPYC), summing to 82 s.", "Our DFT code, r²SCAN relaxation (10 atoms, 196 k-points, 5 steps): 12 s on 16 vCPUs (AMD EPYC).", "Our DFT code, r²SCAN single point with band energies (10 atoms, 256 k-points, bands at 115 k-points): 14 s on 16 vCPUs (AMD EPYC).", "Our DFT code, r²SCAN single point with density of states (10 atoms, 147 k-points, 1,176-point k-mesh for the density of states): 15 s on 16 vCPUs (AMD EPYC).", "Our DFT code, r²SCAN+SOC single point with density of states (10 atoms, 147 k-points, 1,176-point k-mesh for the density of states): 52 s on 16 vCPUs (AMD EPYC).", "Together these used 60 vCPU-minutes."]}}